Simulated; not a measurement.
{"step": "acac* + HI* → Hacac* + I*", "abbreviations": {"Hacac": "acetylacetone (enol), C5H8O2", "acac": "acetylacetonate, C5H7O2"}, "face": "Ir(111)", "about": "Part of a network of reactions for the thermal atomic layer deposition of Ir on itself. The slab was cut from the crystal at rev-vdW-DF2's lattice (a = 3.859 Å), and is 11.1 Å thick, with its lowest 67% of atoms held. In rev-vdW-DF2's tests of this slab with Cl, CO and an adatom, a finer k-mesh than the energies' moved an energy of adsorption by up to 0.02 eV (1.0%), a wider cell (where the site was the same) by 0.05 eV (2.3%), and more held layers by 0.06 eV (2.9%), where the percentages are of those energies' mean size.", "method": "Plane-wave PAW DFT in our DFT code. rev-vdW-DF2 made the structures and vibrations, from starts that learned potentials proposed, and r²SCAN+rVV10, optB88-vdW and RPBE are single points on those structures. optB88-vdW is close kin to rev-vdW-DF2, so their agreement shows little, and RPBE has no dispersion, so it binds large fragments too weakly. A star marks what is adsorbed. Each fragment is alone in its cell on a clean face, where a film that grows is crowded and rough. Energies are electronic, with no zero-point energy unless they say so. The slab is Ir96, with its lowest 64 atoms held, in a cell of 1.03 nm² by 30 Å, with a dipole correction. Its k-mesh is 2×2 shifted for structures and 3×3 shifted for energies, which are extrapolated from a Gaussian smearing of 0.2 eV. Each energy had a search for lower electronic states. rev-vdW-DF2's also tested for a magnet, and the other methods have spin only where it found one. Wavenumbers are with the slab held still, so by the reduced mass the stretch of a bond to one of its atoms is too low, by up to about half where that atom is much the lighter. Reactants and products are each at their lowest found, and apart, from runs that aren't among those timed here. Atoms count as bonded within 1.22 times the sum of their covalent radii plus 0.1 Å, and hollows of different stacking aren't told apart.", "search": "The learned potential PET-MAD began 36 scans and 80 guesses with the bonds half made, and refined the lowest. DFT tried 1 of the lowest paths, and a lower one may exist. Moves between sites and conformers are taken to be faster than the step. One calculator jumped between all these structures, which is the likely cause of any warning on its trajectory's energy.", "known_errors": ["Against 15 barriers of small molecules on Ru, Rh, Ir and NiAl, derived from measurements (three are those of functionals that match molecular beams, one of them RPBE), the mean absolute error was 0.41 eV (46% of the mean size) in rev-vdW-DF2, 0.50 (55%) in r²SCAN+rVV10, 0.35 (39%) in optB88-vdW and 0.16 (18%) in RPBE. On average rev-vdW-DF2 put the 7 from the gas 0.56 eV (77%) too low, the 5 splittings on the surface 0.29 eV (31%) too low and the 3 recombinations 0.28 eV (22%) too high. In rev-vdW-DF2, 29 differences between them of over 0.2 eV (0.87 on average) were 58% off, and 86% had the right sign. So rev-vdW-DF2 missed our pass mark (0.2 eV and 25%, with differences under 50% off and 85% right in sign). RPBE met it. Trends between faces are barely tested. No measured case had a halogen, a precursor or a large ligand, or was on Mo or a silicide.", "A random 162 steps were searched again on PET-MAD alone, about three times as hard and from another seed. In rev-vdW-DF2 its top was over 0.1 eV lower (about 14% of a typical barrier) in 24, and that much higher in 11. Only 10 of the lower ones were converged saddles that lead to the products, and those were at most 0.5 eV lower.", "As a test of the program alone, VASP made r²SCAN+rVV10 single points on the same structures for 1099 steps of smaller fragments without spin. Its barriers differed from our DFT code's by a mean 0.004 eV (0.6% of their mean size), and by at most 0.03."], "outcome": "On the lowest proposed path DFT couldn't converge this step's saddle, so the barrier is only an estimate, which may be too high or too low. The top is no stationary point: DFT relaxed it with its reacting coordinates held where PET-MAD's path was highest, and with springs on any other bond within the adsorbate that was about to part. ", "reaction_energy_eV": {"rev-vdW-DF2": -1.68, "r²SCAN+rVV10": -1.89, "optB88-vdW": -1.6, "RPBE": -1.48, "range": "0.41 eV, 25% of their mean size (0.29 eV without RPBE)", "signs": "agree"}, "in_rev-vdW-DF2": {"apart": {"acac*": "O to 1 Ir (×2); C to 1 Ir (×2)", "HI*": "I to 1 Ir", "Hacac*": "O to 1 Ir (×2); C to 1 Ir (×2)", "I*": "I to 3 Ir"}, "at_the_top": {"bonds_to_the_slab_Å": {"O6–Ir(s)": [2.25], "C7–Ir(s)": [2.08], "C9–Ir(s)": [2.31], "O14–Ir(s)": [2.04], "I15–Ir(s)": [2.68]}, "own_bonds_Å": {"C1–C5": 1.5, "C5–O6": 1.26, "C5–C7": 1.5, "C7–C9": 1.53, "C9–C10": 1.52, "C9–O14": 1.37, "I15–H16": 1.65}, "bader_charge_e": -0.36, "bader_charges_e": {"C1": -0.0, "C5": 0.86, "O6": -1.07, "C7": -0.13, "C9": 0.51, "C10": 0.03, "O14": -0.99, "I15": 0.3}, "work_function_eV": {"clean": 5.75, "with_it": 4.18}, "d_band_centre_of_the_bonded_atoms_when_clean_eV": -2.13, "largest_move_of_a_slab_atom_Å": 0.17, "wavenumbers_cm-1": "158i 22 39 81 92 100 132 142 169 195 198 211 235 293 329 341 377 447 528 554 590 637 787 841 869 929 962 976 990 1086 1139 1176 1230 1321 1335 1400 1409 1419 1424 1492 2047 2849 2897 2941 2995 2996 3035 3050", "structure_Å": "C1 0.00 0.00 4.04; H2 0.83 0.05 4.77; H3 -0.83 0.63 4.38; H4 -0.30 -1.06 3.98; C5 0.49 0.45 2.70; O6 0.05 1.53 2.25; C7 1.55 -0.36 2.01; H8 2.52 0.10 2.31; C9 1.63 -1.88 2.13; C10 2.48 -2.47 3.25; H11 2.56 -3.56 3.13; H12 1.99 -2.26 4.22; H13 3.48 -2.03 3.25; O14 0.39 -2.46 2.04; I15 -2.95 -2.96 2.72; H16 -2.61 -1.48 3.35; Ir(s) -0.04 2.16 0.10; Ir(s) 1.35 -0.16 -0.05; Ir(s) 2.66 -2.51 0.16; Ir(s) -0.05 -2.57 0.05; Ir(s) -2.81 -2.55 0.07"}}, "run_times": ["a search for a fragment's poses with the learned potential PET-MAD (110 atoms): 351 s on 16 vCPUs (AMD EPYC).", "a search for a step's saddles with the learned potential PET-MAD (112 atoms): 2,926 s on 16 vCPUs (AMD EPYC).", "rev-vdW-DF2 search for a saddle and its ends in our DFT code, with the learned potential PET-MAD choosing the steps (112 atoms): 4,316 s on 16 vCPUs (AMD EPYC).", "rev-vdW-DF2 relaxation of a slab in our DFT code (96 atoms): 58 s on 16 vCPUs (AMD EPYC).", "rev-vdW-DF2 single point on a slab in our DFT code, with a search for lower electronic states, 3 runs (96 to 112 atoms): 37 to 1,048 s each on 16 vCPUs (AMD EPYC).", "r²SCAN+rVV10 single point on a slab in our DFT code, with a search for lower electronic states, 2 runs (96 to 112 atoms): 276 to 433 s each on 16 vCPUs (AMD EPYC).", "optB88-vdW single point on a slab in our DFT code, with a search for lower electronic states, 2 runs (96 to 112 atoms): 70 to 143 s each on 16 vCPUs (AMD EPYC).", "RPBE single point on a slab in our DFT code, with a search for lower electronic states, 2 runs (96 to 112 atoms): 52 to 182 s each on 16 vCPUs (AMD EPYC).", "rev-vdW-DF2 force constants of an adsorbate by finite differences in our DFT code, 3 runs (112 atoms): 1,049 to 1,602 s each on 16 vCPUs (AMD EPYC)."]}